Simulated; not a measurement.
{"series": "Guests making the same hops into vacancies of amorphous W₆₄B₂₀N₁₆, in which only the guest changes", "guest": "W", "host": "amorphous W₆₄B₂₀N₁₆", "what": "One W atom on a site of W, hopping into a vacancy of that site's element beside it. A real glass needn't diffuse by vacancies, which can close up, above all when it's warm.", "method": "Plane-wave PAW DFT in our DFT code, in neutral cells at the host's own lattice, with a Gaussian smearing of 0.1 eV and no vibrational terms. r²SCAN relaxed the atoms to about 0.025 eV/Å, and ran climbing-image elastic bands to 0.06, at the one k-point (¼, ¼, ¼) and without the program's default test that a top has only one unstable direction. Its energies are single points with a search for lower electronic states, on a shifted 2×2×2 mesh, with a smooth cutoff centred on 510 eV, and are extrapolated to no smearing. PBEsol and RPBE have the same structures, scaled to the host's volume in that functional, with no relaxation or search of their own, so a very low barrier can come out negative. They start from r²SCAN's state, or for a foreign guest from V to Ni afresh, with a moment on it.", "search": "The learned potential PET-MAD-S 1.6 tried 24 random vacancies, each with up to three of its nearest like atoms. 24 stayed open at both ends of a hop with a barrier, and each took its easiest such hop. r²SCAN ran 12 of them for the host's own atom, and these are among those that it confirmed. So they aren't a fair sample of all its sites, and probably favour that atom over a guest. A guest starts from that atom's band. The potential also relaxed three bowed paths for it, and r²SCAN ran the lowest that went another way, if that was about as low. Other neighbours' hops, and the vacancy's way back round the guest, weren't tried.", "definitions": "The substitution energy is that of exchanging a host atom for the guest, with both elements as reservoirs. It and the binding count from any lower state to which the host relaxed once its atom was put back (host_settled_by_eV). A vacancy's formation energy is against its own element too. The binding is positive where the guest makes the vacancy cheaper to form. The barrier is the path's top over its start. The activation over the host's own atom is the guest's barrier, less that atom's on the same hop and less the binding. An element's reference is its crystal, relaxed in each functional: body-centred cubic W. A rate is (kT/h) exp(−barrier/kT), with that prefactor assumed, for a guest that is already at the start. It ignores the hop back, and so is no rate of diffusion. Neighbours lie within 0.45 Å of the sum of the two covalent radii. Charges and volumes are Bader's, and are null where the program warned of unstable basins at or beside the guest, and for Be, whose charges proved erratic. Moments are Hirshfeld's, and in a host that is otherwise no magnet a small one on the cell alone may be an artefact. atoms_near lists those within 3.6 Å of the guest, by their x, y and z from it in Å. band is at the one k-point, and gives each image's distance of the guest from its start in Å, and its energy in eV. Of the other bands, an unfinished one was usually stopped as too high, so its top is no saddle, and one to no well ends under 0.05 eV below its top. band's_warnings are the program's own codes. estimated_change_at_a_relaxed_volume_eV comes from the pressures and the bulk modulus, and isn't included in any value.", "lab_check": "This sort of host hasn't been checked. In metallic glasses, changes between guests in the main method's mean activation over the host's own atom missed those in measured activation energies of diffusion by 105% of their size.", "known_errors": "Sites differ, and one guest's barriers in one host scatter by a median 60% of their mean. A missed path leaves a barrier too high. Twice as many bowed paths from another seed moved 48 barriers by a mean of 0.000 eV (0.0% of their mean size). Going from the one k-point to the mesh moved 1309 barriers of voids and vacancies by a mean of 0.05 eV (5% of their mean size), and a 3×3×3 mesh then moved 16 voids' barriers by a mean of 0.02 eV (1% of their mean size). VASP's r²SCAN, on the same structures, differed from 23 barriers by a mean of 0.005 eV (0.5% of their mean size). The test of a top's order left 13 voids' barriers unchanged, 12 of them in metallic glasses. Three more, in trial cells of nitrides, gave no comparison, as the repeat found a lower start. No larger cell was tried.", "the_host": {"cells": "3 periodic cells with no surface, chosen from four or five for a low energy and no strong Bragg peak, though so small a cell can be partly ordered or demixed. Learned potentials quenched them from the melt (NEP89, under 1 GPa, at about 10 and 200 K/ps; PET-MAD-S 1.6 at about 400 K/ps), with springs to keep hot anions from pairing. The learned PET-MAD-S 1.6 annealed each briefly and kept whichever of 630 or more local disturbances, swaps of unlike atoms among them, lowered it, and r²SCAN relaxed it to about zero stress. Such a glass can still settle further, and a deposited film can be more porous, less pure or crystalline.", "atoms_in_a_cell": {"B": 22, "N": 18, "W": 70}, "in_r²SCAN_without_spin": {"density_g_cm3": 16.06, "one_cell's_rough_bulk_modulus_GPa": 290, "states_at_the_Fermi_level_per_eV_and_atom": 0.43, "mean_Bader_charges_e": {"B": -0.95, "N": -1.54, "W": 0.7}}}, "over_the_hops": {"on_W_sites": {"barrier_eV": {"count": 4, "mean": {"r²SCAN": 0.88, "PBEsol": 0.74, "RPBE": 0.75}, "r²SCAN's_range": [0.58, 1.18], "r²SCAN's_standard_error": 0.13, "methods'_agreement_beyond_0.05_eV": {"on_each_member's_sign": {"agree": 4, "disagree": 0}, "on_each_pair's_order": {"agree": 5, "disagree": 0, "too_close_to_tell": 1}}}}}, "hops": [{"hop": 1, "cell": 2, "between_sites_of": "W", "barrier_eV": {"r²SCAN": 1.01, "PBEsol": 0.71, "RPBE": 0.78}, "end_over_start_eV": {"r²SCAN": -0.35, "PBEsol": -0.38, "RPBE": -0.42}, "vacancy's_formation_energy_with_no_guest_eV": {"r²SCAN": 1.49, "PBEsol": 1.82, "RPBE": 1.51}, "log10_of_the_hop's_rate_per_s": {"100 °C": {"r²SCAN": -0.7, "PBEsol": 3.3, "RPBE": 2.4, "spread": 4.0}, "400 °C": {"r²SCAN": 5.6, "PBEsol": 7.8, "RPBE": 7.3, "spread": 2.2}}, "in_r²SCAN": {"at_the_start": {"neighbours": {"B": {"count": 2, "shortest_Å": 2.22, "mean_Å": 2.27}, "N": {"count": 2, "shortest_Å": 2.14, "mean_Å": 2.17}, "W": {"count": 8, "shortest_Å": 2.74, "mean_Å": 2.91}}, "charge_e": 0.95, "volume_Å³": 14.4, "moment_μB": 0.0, "atoms_near": "N -0.68 -0.71 -1.90; N 2.00 -0.82 -0.43; B -0.11 2.17 -0.48; B -1.66 0.09 1.61; W 1.34 -0.40 -2.35; W -0.47 2.19 1.66; N 0.50 -2.78 0.23; W -1.21 -2.26 1.33; W -0.76 1.41 -2.44; W 1.79 -1.77 1.49; W -2.34 -1.48 -0.96; W 0.20 -0.08 3.03; W -2.48 1.77 0.10; B 2.47 0.10 2.46; B 2.73 2.05 -1.03"}, "at_the_top": {"neighbours": {"B": {"count": 4, "shortest_Å": 2.16, "mean_Å": 2.58}, "N": {"count": 1, "shortest_Å": 2.16, "mean_Å": 2.16}, "W": {"count": 11, "shortest_Å": 2.62, "mean_Å": 3.16}}, "charge_e": 0.84, "volume_Å³": 15.6, "moment_μB": 0.0, "atoms_near": "N 1.56 -1.34 -0.65; B -0.78 1.88 -0.73; B -2.07 -0.30 1.32; W -1.07 1.87 1.49; W 0.73 -0.87 -2.52; B 2.01 1.49 -1.30; B 1.95 -0.35 2.08; W -0.31 -0.51 2.87; W 1.31 -2.29 1.30; W -1.33 0.92 -2.62; N -1.47 -1.21 -2.49; W -1.64 -2.63 1.05; W 1.04 3.11 0.00; W -2.99 1.38 -0.18; N 0.05 -3.30 0.01; W 1.30 1.90 2.49; W 3.25 -0.28 -1.30; B -0.34 2.91 -2.00"}, "moving_most_across_the_top": "the guest", "at_the_end": {"neighbours": {"B": {"count": 3, "shortest_Å": 2.29, "mean_Å": 2.34}, "N": {"count": 1, "shortest_Å": 2.07, "mean_Å": 2.07}, "W": {"count": 9, "shortest_Å": 2.72, "mean_Å": 2.93}}, "charge_e": 0.8, "volume_Å³": 14.7, "moment_μB": 0.0}, "jump_Å": 1.78, "neighbours_left_behind": 6, "other_atoms_that_moved_over_1_Å": [], "band": [[0.0, 0.0], [0.1, 0.15], [0.2, 0.54], [0.7, 1.01], [1.3, 0.33], [1.6, -0.31], [1.8, -0.48]], "moved_with_spin": false, "rise_in_the_cell's_pressure_from_start_to_top_GPa": -0.42, "estimated_change_at_a_relaxed_volume_eV": {"barrier": -0.02}}}, {"hop": 2, "cell": 2, "between_sites_of": "W", "barrier_eV": {"r²SCAN": 1.18, "PBEsol": 1.02, "RPBE": 1.04}, "end_over_start_eV": {"r²SCAN": 0.04, "PBEsol": 0.02, "RPBE": 0.0}, "vacancy's_formation_energy_with_no_guest_eV": {"r²SCAN": 1.67, "PBEsol": 1.92, "RPBE": 1.61}, "log10_of_the_hop's_rate_per_s": {"100 °C": {"r²SCAN": -3.1, "PBEsol": -0.8, "RPBE": -1.1, "spread": 2.3}, "400 °C": {"r²SCAN": 4.3, "PBEsol": 5.5, "RPBE": 5.4, "spread": 1.2}}, "in_r²SCAN": {"at_the_start": {"neighbours": {"B": {"count": 3, "shortest_Å": 2.34, "mean_Å": 2.47}, "N": {"count": 1, "shortest_Å": 2.07, "mean_Å": 2.07}, "W": {"count": 10, "shortest_Å": 2.67, "mean_Å": 2.96}}, "charge_e": 0.73, "volume_Å³": 15.1, "moment_μB": 0.0, "atoms_near": "N 1.65 -0.41 -1.19; B -2.31 -0.29 0.20; B 0.04 -2.49 0.23; B -0.57 2.49 0.36; W -1.42 1.05 2.00; W 0.46 2.18 -1.61; W 0.42 -1.65 -2.18; W -1.71 0.33 -2.25; W -1.45 -1.64 1.84; W 2.94 0.54 0.05; W -1.83 -2.18 -0.98; W 1.30 2.28 1.57; B 0.55 0.81 2.93; W -2.65 1.91 -0.36; W 2.38 -2.27 -0.40"}, "at_the_top": {"neighbours": {"B": {"count": 2, "shortest_Å": 2.28, "mean_Å": 2.4}, "N": {"count": 1, "shortest_Å": 2.08, "mean_Å": 2.08}, "W": {"count": 10, "shortest_Å": 2.65, "mean_Å": 3.07}}, "charge_e": 0.7, "volume_Å³": 16.7, "moment_μB": 0.0, "atoms_near": "N 0.95 0.12 -1.85; B -0.65 -2.14 -0.47; B -0.07 1.26 2.17; W 2.36 1.03 -0.63; W -2.20 -1.19 1.07; W 1.72 -1.83 -1.21; W -2.03 1.50 1.21; W 0.64 2.79 0.85; B -2.97 0.23 -0.53; W -0.25 -1.07 -2.89; W 2.70 -1.39 1.33; B -1.25 3.10 -0.39; W -2.47 -1.66 -1.66; W -0.19 2.56 -2.25; W 0.81 -3.37 0.65"}, "moving_most_across_the_top": "the guest", "at_the_end": {"neighbours": {"B": {"count": 2, "shortest_Å": 2.16, "mean_Å": 2.46}, "N": {"count": 1, "shortest_Å": 2.14, "mean_Å": 2.14}, "W": {"count": 12, "shortest_Å": 2.72, "mean_Å": 3.11}}, "charge_e": 0.64, "volume_Å³": 16.6, "moment_μB": 0.0}, "jump_Å": 2.44, "neighbours_left_behind": 8, "other_atoms_that_moved_over_1_Å": [], "band": [[0.0, 0.0], [0.4, 0.4], [1.1, 1.2], [1.7, 0.77], [1.9, 0.53], [2.2, 0.24], [2.3, 0.42], [2.4, -0.12]], "moved_with_spin": false, "rise_in_the_cell's_pressure_from_start_to_top_GPa": -0.29, "estimated_change_at_a_relaxed_volume_eV": {"barrier": -0.01}}}, {"hop": 3, "cell": 3, "between_sites_of": "W", "barrier_eV": {"r²SCAN": 0.77, "PBEsol": 0.74, "RPBE": 0.65}, "end_over_start_eV": {"r²SCAN": -0.19, "PBEsol": -0.11, "RPBE": -0.32}, "vacancy's_formation_energy_with_no_guest_eV": {"r²SCAN": 1.85, "PBEsol": 2.05, "RPBE": 1.83}, "log10_of_the_hop's_rate_per_s": {"100 °C": {"r²SCAN": 2.5, "PBEsol": 2.9, "RPBE": 4.2, "spread": 1.7}, "400 °C": {"r²SCAN": 7.4, "PBEsol": 7.6, "RPBE": 8.3, "spread": 0.9}}, "in_r²SCAN": {"at_the_start": {"neighbours": {"B": {"count": 1, "shortest_Å": 2.47, "mean_Å": 2.47}, "N": {"count": 2, "shortest_Å": 2.1, "mean_Å": 2.11}, "W": {"count": 11, "shortest_Å": 2.73, "mean_Å": 3.05}}, "charge_e": 0.78, "volume_Å³": 16.1, "moment_μB": 0.0, "atoms_near": "N 1.45 0.81 -1.29; N -0.88 1.86 -0.55; B 1.06 -1.94 -1.10; W -0.46 -2.66 0.40; W 1.96 -1.69 1.07; W 0.51 -0.49 -2.75; W 2.68 0.92 0.50; W 0.53 2.53 1.32; W -2.32 0.75 -1.71; W 0.11 2.08 -2.34; W -2.19 2.13 0.94; W -0.40 -1.55 2.84; W -2.80 -1.85 -0.58; W -0.60 1.03 3.21; N 3.40 -0.83 -0.09"}, "at_the_top": {"neighbours": {"N": {"count": 1, "shortest_Å": 2.11, "mean_Å": 2.11}, "W": {"count": 11, "shortest_Å": 2.61, "mean_Å": 3.04}}, "charge_e": 0.46, "volume_Å³": 17.5, "moment_μB": 0.0, "atoms_near": "N -0.10 1.79 -1.10; W 0.34 -2.57 -0.29; W -1.52 2.23 0.35; W 0.37 -1.52 2.31; W 0.11 1.08 2.63; W -1.51 0.74 -2.35; W 1.20 2.58 0.66; W -2.11 -1.87 -1.17; N 2.20 0.82 -1.97; W 2.68 -1.68 0.49; W 1.19 -0.59 -3.10; B 1.99 -2.12 -1.75; W 3.30 0.92 -0.18; W -3.53 0.46 -0.23"}, "moving_most_across_the_top": "the guest", "at_the_end": {"neighbours": {"B": {"count": 2, "shortest_Å": 2.45, "mean_Å": 2.57}, "W": {"count": 10, "shortest_Å": 2.64, "mean_Å": 2.82}}, "charge_e": 0.2, "volume_Å³": 16.7, "moment_μB": 0.0}, "jump_Å": 2.62, "neighbours_left_behind": 8, "other_atoms_that_moved_over_1_Å": [], "band": [[0.0, 0.0], [0.2, 0.11], [0.6, 0.39], [1.0, 0.75], [1.4, 0.54], [1.8, 0.29], [2.1, 0.23], [2.4, 0.03], [2.6, -0.23]], "moved_with_spin": false, "rise_in_the_cell's_pressure_from_start_to_top_GPa": 0.09, "estimated_change_at_a_relaxed_volume_eV": {"barrier": 0.01}}}, {"hop": 4, "cell": 3, "between_sites_of": "W", "barrier_eV": {"r²SCAN": 0.58, "PBEsol": 0.49, "RPBE": 0.55}, "end_over_start_eV": {"r²SCAN": -0.26, "PBEsol": -0.28, "RPBE": -0.19}, "vacancy's_formation_energy_with_no_guest_eV": {"r²SCAN": 2.36, "PBEsol": 2.52, "RPBE": 2.25}, "log10_of_the_hop's_rate_per_s": {"100 °C": {"r²SCAN": 5.0, "PBEsol": 6.3, "RPBE": 5.4, "spread": 1.3}, "400 °C": {"r²SCAN": 8.8, "PBEsol": 9.5, "RPBE": 9.0, "spread": 0.7}}, "in_r²SCAN": {"at_the_start": {"neighbours": {"B": {"count": 5, "shortest_Å": 2.21, "mean_Å": 2.32}, "W": {"count": 8, "shortest_Å": 2.69, "mean_Å": 2.99}}, "charge_e": 0.64, "volume_Å³": 14.7, "moment_μB": 0.0, "atoms_near": "B 1.87 -0.07 1.18; B -2.05 -0.41 -0.76; B -0.32 0.68 2.10; B -0.06 -2.34 0.53; B 0.51 2.41 -0.64; W 0.39 -1.09 -2.43; W 2.26 1.06 -1.10; W -1.83 -1.23 1.68; W 2.16 -1.96 -0.22; W -1.17 2.64 0.81; W 1.67 2.41 1.28; W 0.80 -1.71 2.66; W -1.82 -2.70 -0.77"}, "at_the_top": {"neighbours": {"B": {"count": 4, "shortest_Å": 2.2, "mean_Å": 2.35}, "W": {"count": 8, "shortest_Å": 2.63, "mean_Å": 3.02}}, "charge_e": 0.65, "volume_Å³": 15.7, "moment_μB": 0.0, "atoms_near": "B -1.84 -1.16 -0.34; B 0.80 2.16 -0.04; B 0.10 -0.09 2.37; B 1.81 -0.74 1.55; W 2.50 0.48 -0.66; W 0.52 -1.83 -1.88; W -1.08 2.09 1.32; W -1.52 -1.75 1.90; W 1.83 1.62 1.79; W -3.05 0.80 -0.45; B 0.05 -3.11 0.97; W -0.81 3.06 -1.18; N -2.82 1.09 1.55; W 2.34 -2.65 0.25"}, "moving_most_across_the_top": "the guest", "at_the_end": {"neighbours": {"B": {"count": 2, "shortest_Å": 2.29, "mean_Å": 2.31}, "W": {"count": 10, "shortest_Å": 2.66, "mean_Å": 2.88}}, "charge_e": 0.33, "volume_Å³": 15.6, "moment_μB": 0.0}, "jump_Å": 2.33, "neighbours_left_behind": 8, "other_atoms_that_moved_over_1_Å": [], "band": [[0.0, 0.0], [0.1, 0.09], [0.4, 0.38], [0.9], [1.4, 0.56], [2.0, -0.01], [2.3, -0.32], [2.3, -0.25], [2.3, -0.23]], "band's_warnings": ["neb_end_point"], "moved_with_spin": false, "rise_in_the_cell's_pressure_from_start_to_top_GPa": -0.24, "estimated_change_at_a_relaxed_volume_eV": {"barrier": -0.01}}}], "run_times": ["r²SCAN relaxations and elastic bands in our DFT code, for a hop into a vacancy, 4 runs (109 atoms): 33 to 39 s each on one H200.", "searches for lower electronic states, and single points in r²SCAN, PBEsol and RPBE, in our DFT code, 7 runs (109 to 110 atoms): 34 to 102 s each on one H200.", "r²SCAN relaxation of an element's crystal in our DFT code (1 atoms): 9 s on 8 vCPUs (AMD EPYC).", "PBEsol relaxation of an element's crystal in our DFT code (1 atoms): 7 s on 8 vCPUs (AMD EPYC).", "RPBE relaxation of an element's crystal in our DFT code (1 atoms): 8 s on 8 vCPUs (AMD EPYC)."]}